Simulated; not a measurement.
{"formula": "Ca2CoGa4Ge2", "space_group": "I4/mmm", "property": "Bader charges", "method": {"name": "r²SCAN, with Bader's analysis of the density", "program": "our DFT code", "known_error": "In our tests on over 100 crystals, our DFT code's and VASP's mean charges of an element differed by 0.01 e in the median, and by about 0.3 e at most, in perchlorates, where our DFT code's match a calculation with all the electrons."}, "notes": ["A Bader charge is not an oxidation state: in a salt it's usually smaller, and in an alloy it also counts how the atoms share the space.", "Our own script averages the atoms' charges, and gives any maximum of the density on a bond between two like atoms of a non-metal or metalloid to those atoms.", "Electrons between the atoms, as in an electride, count as an atom's unless the density has a maximum there.", "The remaining notes are on the crystal's structure and ground state.", "r²SCAN puts the magnetic metals Cr, Fe and Co too low in energy beside many of their compounds, so one that has been made can seem unstable, most of all where that element is among its competing phases."], "structure": {"cell": {"a": 4.152, "c": 19.78}, "sites": [["Ca", "4e", 0, 0, 0.1833], ["Co", "2a", 0, 0, 0], ["Ga", "8g", 0, 0.5, 0.0655], ["Ge", "4e", 0, 0, 0.3444]], "relaxed_in": "r²SCAN", "starting_structure": "a calculated one, made by putting other elements into a structure from the Materials Project or the Crystallography Open Database and relaxing it with the learned potential PET-OMat"}, "values": {"mean_charges_e": {"Ca": 1.33, "Co": -0.62, "Ga": 0.15, "Ge": -1.32}, "mean_basin_volumes_Å3": {"Ca": 14.3, "Co": 14.4, "Ga": 16.3, "Ge": 31.2}}, "ground_state": {"method": "r²SCAN", "program": "our DFT code", "energy_above_hull_meV_per_atom": 36, "magnetic_order": "none"}, "run_times": {"this_property": ["Our DFT code, r²SCAN single point with Bader charges (9 atoms, 576 k-points): 34 s on 4 vCPUs (AMD EPYC)."]}}